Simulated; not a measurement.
{"formula": "LiGeSe2", "space_group": "P-1", "property": "electric field gradients and quadrupole couplings", "method": {"name": "r²SCAN", "program": "dft", "known_error": "In our tests on 74 crystals, 83 quadrupole couplings of various elements lay typically 10% from the measured ones, and within 25% four times in five, though small ones can be far off."}, "notes": ["The gradients are for atoms at rest. Vzz is the tensor's principal value of largest size. A coupling is the size of eQVzz/h, for the isotope's tabulated quadrupole moment Q (Stone, IAEA, INDC(NDS)-0833, 2021). A site's number counts its element's sites in the structure's order.", "The remaining notes are on the crystal's structure and ground state.", "The gap in r²SCAN is typically 20 to 30% too narrow, by our tests."], "caution": "Some of these results are doubtful; see the notes after them.", "structure": {"cell": {"a": 6.873, "b": 8.739, "c": 10.722, "alpha": 74.21, "beta": 76.09, "gamma": 68.93}, "sites": [["Li", "1a", 0, 0, 0], ["Li", "1f", 0.5, 0, 0.5], ["Li", "2i", 0.0093, 0.3525, 0.6913], ["Li", "2i", 0.4697, 0.3136, 0.176], ["Ge", "2i", 0.0405, 0.0275, 0.2948], ["Ge", "2i", 0.0521, 0.742, 0.5962], ["Ge", "2i", 0.0674, 0.616, 0.947], ["Se", "2i", 0.231, 0.3289, 0.4197], ["Se", "2i", 0.2391, 0.1417, 0.0957], ["Se", "2i", 0.2438, 0.0181, 0.7482], ["Se", "2i", 0.2605, 0.6643, 0.0712], ["Se", "2i", 0.2735, 0.5305, 0.7441], ["Se", "2i", 0.2945, 0.7849, 0.3965]], "relaxed_in": "r²SCAN", "starting_structure": "a measured one from the Crystallography Open Database"}, "values": {"sites": {"Li1": {"Vzz_1e21_V_per_m2": 0.084, "asymmetry": 0.18, "Vzz_axis": "towards a neighbouring Se", "isotope": "7Li", "quadrupole_coupling_size_MHz": 0.081, "highest_NQR_line_MHz": 0.041}, "Li2": {"Vzz_1e21_V_per_m2": 0.138, "asymmetry": 0.25, "Vzz_axis": "at 90° to its shortest bond (to Se)", "isotope": "7Li", "quadrupole_coupling_size_MHz": 0.133, "highest_NQR_line_MHz": 0.067}, "Li3": {"Vzz_1e21_V_per_m2": 0.121, "asymmetry": 0.38, "Vzz_axis": "towards a neighbouring Se", "isotope": "7Li", "quadrupole_coupling_size_MHz": 0.117, "highest_NQR_line_MHz": 0.06}, "Li4": {"Vzz_1e21_V_per_m2": 0.083, "asymmetry": 0.6, "Vzz_axis": "towards a neighbouring Se", "isotope": "7Li", "quadrupole_coupling_size_MHz": 0.08, "highest_NQR_line_MHz": 0.042}, "Ge1": {"Vzz_1e21_V_per_m2": -8.26, "asymmetry": 0.75, "isotope": "73Ge", "quadrupole_coupling_size_MHz": 39.1, "highest_NQR_line_MHz": 6.22}, "Ge2": {"Vzz_1e21_V_per_m2": -8.49, "asymmetry": 0.68, "isotope": "73Ge", "quadrupole_coupling_size_MHz": 40.2, "highest_NQR_line_MHz": 6.45}, "Ge3": {"Vzz_1e21_V_per_m2": -8.73, "asymmetry": 0.82, "isotope": "73Ge", "quadrupole_coupling_size_MHz": 41.4, "highest_NQR_line_MHz": 6.5}, "Se1": {"Vzz_1e21_V_per_m2": 39.2, "asymmetry": 0.08}, "Se2": {"Vzz_1e21_V_per_m2": -35.3, "asymmetry": 0.21}, "Se3": {"Vzz_1e21_V_per_m2": 39.0, "asymmetry": 0.11}, "Se4": {"Vzz_1e21_V_per_m2": 38.8, "asymmetry": 0.07}, "Se5": {"Vzz_1e21_V_per_m2": -34.8, "asymmetry": 0.34}, "Se6": {"Vzz_1e21_V_per_m2": -36.7, "asymmetry": 0.35}}}, "ground_state": {"method": "r²SCAN", "program": "dft", "energy_above_hull_meV_per_atom": 0, "magnetic_order": "none"}, "notes_on_the_results": {"notes": ["Where the asymmetry is near 1, Vzz's sign and axis say little."]}, "run_times": {"this_property": ["r²SCAN single point with electric field gradients (24 atoms, 90 k-points): 24 s on 16 vCPUs (AMD EPYC)."]}}